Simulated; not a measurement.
{"formula": "C7H17EuO11", "space_group": "P-1", "property": "magnetic ordering temperature, exchange couplings and magnons", "method": {"name": "r²SCAN+U (U = 5.4 eV on Eu) linear response, with a classical Monte Carlo", "program": "The DFT code and UppASD 6.0.2", "known_error": "Our tests had too few crystals with such spins to give its error."}, "notes": ["These values belong to the calculated collinear order, which may well not be the real one, and another order would have others.", "The spins are turned slightly, with all the electrons free to relax, and the energy is mapped on E = −Σ J e·e over pairs of unit vectors, so a positive J favours parallel spins.", "The response is on a k-mesh of 36 points, with 732 empty bands and a smearing of 0.05 eV.", "The Curie–Weiss temperature is much rougher than an ordering temperature, and can have the wrong sign where couplings compete.", "With the same couplings, quantum spins S would have mean-field and Curie–Weiss temperatures (S + 1)/S times as large as these classical ones.", "The model leaves out the spins' dipolar energy, which matters where they order at a few kelvin.", "With a U the couplings and magnons may still be too strong. Classical spins order too low, which can hide that in the temperature.", "The remaining notes are on the crystal's structure and ground state.", "r²SCAN puts Eu's filled 4f levels too high, which narrows the gap of a compound of divalent Eu or closes it, and its volume can be 5% too small. It also binds trivalent Eu too weakly, by about 0.6 eV for each Eu atom beyond its usual error, in our test against measurement.", "Beside the open 4f shell of trivalent Ce, Eu or Yb, the gap in r²SCAN+rVV10 usually opens at the 4f levels, and was 4 to 8 times too narrow in our tests on five oxides.", "r²SCAN+rVV10 can choose the wrong magnetic order, or give one to a crystal that really has none."], "caution": "Some of these results are doubtful; see the notes after them.", "values": {"curie_temperature_K": null}, "structure": {"cell": {"a": 8.046, "b": 8.876, "c": 9.813, "alpha": 86.13, "beta": 72.54, "gamma": 67.62}, "sites": [["Eu", "2i", 0.0689, 0.2869, 0.0979], ["H", "2i", 0.0816, 0.5178, 0.619], ["H", "2i", 0.0936, 0.3444, 0.4095], ["H", "2i", 0.0681, 0.795, 0.448], ["H", "2i", 0.1533, 0.955, 0.4098], ["H", "2i", 0.2046, 0.9333, 0.9886], ["H", "2i", 0.2107, 0.2233, 0.587], ["H", "2i", 0.224, 0.5444, 0.2838], ["H", "2i", 0.244, 0.0401, 0.8597], ["H", "2i", 0.3451, 0.2954, 0.4716], ["H", "2i", 0.3379, 0.8314, 0.1645], ["H", "2i", 0.3564, 0.8523, 0.6766], ["H", "2i", 0.3836, 0.6708, 0.709], ["H", "2i", 0.413, 0.5271, 0.1318], ["H", "2i", 0.4089, 0.2239, 0.2237], ["H", "2i", 0.4329, 0.6107, 0.4052], ["H", "2i", 0.4824, 0.1002, 0.0984], ["H", "2i", 0.4647, 0.7981, 0.3711], ["C", "2i", 0.039, 0.0302, 0.7], ["C", "2i", 0.1171, 0.8679, 0.363], ["C", "2i", 0.1509, 0.6539, 0.1011], ["C", "2i", 0.2757, 0.6134, 0.1961], ["C", "2i", 0.298, 0.7581, 0.2529], ["C", "2i", 0.3547, 0.3865, 0.7912], ["C", "2i", 0.4579, 0.6946, 0.3219], ["O", "2i", 0.0119, 0.3726, 0.3469], ["O", "2i", 0.0185, 0.9117, 0.77], ["O", "2i", 0.0738, 0.5568, 0.0896], ["O", "2i", 0.1248, 0.7798, 0.0298], ["O", "2i", 0.1853, 0.0626, 0.6791], ["O", "2i", 0.2153, 0.3206, 0.5324], ["O", "2i", 0.2576, 0.0176, 0.9556], ["O", "2i", 0.263, 0.5381, 0.7878], ["O", "2i", 0.306, 0.2949, 0.8841], ["O", "2i", 0.3647, 0.1774, 0.1604], ["O", "2i", 0.4528, 0.7433, 0.6746]], "relaxed_in": "r²SCAN+rVV10", "starting_structure": "a measured one from the Crystallography Open Database"}, "ground_state": {"method": "r²SCAN+rVV10", "program": "dft", "energy_above_hull_meV_per_atom": 60, "magnetic_order": "ferromagnetic", "kind_of_order_is_decided_in_this_method": false}, "notes_on_the_results": {"notes": ["None of the figures below is given as a value, since its Eu has the moment of the trivalent ion, whose real orbital moment cancels its spin, so that the real crystal may lack the model's spins on Eu.", "In this calculation it is an insulator. Its spins are Eu 6.00 μB, with what they induce around them.", "The chief couplings in meV, each with the first atom's number of such neighbours: Eu–Eu +0.10 (1 at 4.04 Å).", "All of one atom's couplings add up to: Eu +0.09 meV. The model fades them out between 7 and 14 Å, and each sum is of the faded ones, though the chief couplings are given whole.", "Cooled in UppASD, the model ends in another collinear order, under 0.01 meV per spin below this order. That gain is 8.7% of the cooled state's energy. In that state the Eu–Eu pairs at 6.15 Å that are parallel in this order have a mean cosine of −1.00, and the Eu–Eu pairs at 6.65 Å that are parallel in this order have a mean cosine of −1.00.", "In a classical Monte Carlo (UppASD) the cooled state orders at 0.02 K, against 0.39 K in mean field. That state isn't the collinear order that was calculated. Many other orders have almost the same energy, and the order in which the simulated sample began may only be frozen in, so the Monte Carlo's figure is an upper bound. The Curie–Weiss temperature is +0.36 K for these classical spins.", "In our tests this response put near neighbours' couplings up to about 4 meV too far in favour of the order that it started from. With couplings as weak as these, that can decide whether the order is stable, and raise its temperature and its magnons' energies and speeds.", "The remaining notes are on the crystal's structure and ground state.", "Its Eu has a moment of about 6 μB, which marks it as trivalent, or nearly so. The real trivalent ion has no moment in its ground state, since its orbital moment, which is left out here, cancels its spin. r²SCAN+rVV10 also puts its one empty majority-spin 4f level at or just above the Fermi level, which closes any real gap or makes it far too narrow.", "The magnetic order is undecided, since the lowest states are too close to rank with confidence."]}, "run_times": {"this_property": ["r²SCAN+U single point (72 atoms, 36 k-points, spin-polarised, light settings): 31 s on 16 vCPUs (AMD EPYC).", "r²SCAN+U single point with exchange couplings (72 atoms, 36 k-points, spin-polarised): 12 min on 32 vCPUs (Intel Xeon).", "UppASD, classical Heisenberg Monte Carlo temperature scan with the model's ground state (2 spins and 37 couplings per cell, supercells of some thousands of spins): 19 s on 16 vCPUs (AMD EPYC).", "Together these used 6.4 vCPU-hours."]}}